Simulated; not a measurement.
{"formula": "La8RuAu2C", "space_group": "P-1", "property": "Bader charges", "method": {"name": "r²SCAN, with Bader's analysis of the density", "program": "our DFT code", "known_error": "In our tests on over 100 crystals, our DFT code's and VASP's mean charges of an element differed by 0.01 e in the median, and by about 0.3 e at most, in perchlorates, where our DFT code's match a calculation with all the electrons."}, "notes": ["Sites are numbered by element in the order of the structure's list, and are given only where an element's atoms differ by 0.05 e or more.", "A Bader charge is not an oxidation state: in a salt it's usually smaller, and in an alloy it also counts how the atoms share the space.", "Our own script averages the atoms' charges, and gives any maximum of the density on a bond between two like atoms of a non-metal or metalloid to those atoms.", "Electrons between the atoms, as in an electride, count as an atom's unless the density has a maximum there.", "The values leave out spin–orbit coupling."], "caution": "The crystal's structure or ground state is in some doubt; see the notes after the results.", "structure": {"cell": {"a": 6.886, "b": 7.378, "c": 7.792, "alpha": 105.04, "beta": 106.42, "gamma": 92.48}, "sites": [["La", "2i", 0.1844, 0.6924, 0.4685], ["La", "2i", 0.193, 0.6616, 0.9625], ["La", "2i", 0.2511, 0.1601, 0.3605], ["La", "2i", 0.2529, 0.1521, 0.8382], ["Ru", "1a", 0, 0, 0], ["Au", "2i", 0.4958, 0.4993, 0.7403], ["C", "1b", 0, 0, 0.5]], "relaxed_in": "r²SCAN", "starting_structure": "a calculated one from the Alexandria database"}, "values": {"mean_charges_e": {"La": 0.92, "Ru": -1.86, "Au": -1.75, "C": -1.99}, "charges_of_unlike_sites_e": {"La1": 0.83, "La2": 0.79, "La3": 1.03, "La4": 1.03}, "mean_basin_volumes_Å3": {"La": 30.1, "Ru": 30.5, "Au": 37.0, "C": 18.7}}, "ground_state": {"method": "r²SCAN", "program": "our DFT code", "energy_above_hull_meV_per_atom": 73, "magnetic_order": "ferromagnetic"}, "notes_on_the_results": {"notes": ["The remaining notes are on the crystal's structure and ground state.", "DFT often gives a metal weak moments that the real one lacks, so this one's may not be real."]}, "run_times": {"this_property": ["Our DFT code, r²SCAN single point with Bader charges (12 atoms, 245 k-points, spin-polarised): 86 s on 16 vCPUs (AMD EPYC)."]}}